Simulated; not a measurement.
{"formula": "Y2Co3Ga9", "space_group": "Cmcm", "property": "orbital make-up of the electronic states", "method": {"name": "r²SCAN, with Löwdin's projections of the states", "program": "our DFT code", "known_error": "In our tests on 61 crystals, our DFT code and VASP agreed within 0.05 eV on a centre and 1 point on a share nine times in ten, but another choice of orbitals often changes a share by 10 to 60% of itself, and typically moves a centre by 0.1 eV, or by 0.3 for an early metal's d and 0.7 for a metal's p."}, "notes": ["Our DFT code projects the states on free atoms' orbitals, made orthogonal by Löwdin's method, and our own script averages over energy, so counts and shares are approximate.", "A shell's centre is the mean energy of the middle 80% of its filled states, over all its element's atoms, and its marks are the means around their 10% and 90% points. Its count includes its share of the bonds, so a formally empty shell has one too.", "Energies are from the Fermi level, and states are counted down to −12 eV, or −17 for Y 4d, Ga 4s and Ga 4p. A shell may have gaps between its marks, so its centre is a mean and needn't be a level. Weight in a distant band can pull a mark far out, and the centre too.", "Densities of states are of both spins, and are converged to about 5%, except beside narrow peaks and in dips. Those at the Fermi level are averaged over about 0.1 eV, so beside a steep edge they take in its tail.", "The rest of the states lies in shells that aren't named, such as most elements' outer s, or in no orbital, as between the atoms. Most metals' empty p shells aren't projected on, so their neighbours' counts and shares take in part of that weight.", "The d shell of Y is wide enough to take in part of the neighbours' states, so its weight in the filled states and at the Fermi level can be too high."], "structure": {"cell": {"a": 12.597, "b": 7.3, "c": 9.38}, "sites": [["Y", "8g", 0.1648, 0.1674, 0.25], ["Co", "4a", 0, 0, 0], ["Co", "8e", 0.3291, 0, 0], ["Ga", "4c", 0, 0.877, 0.25], ["Ga", "8f", 0, 0.3355, 0.058], ["Ga", "8g", 0.106, 0.5587, 0.25], ["Ga", "16h", 0.166, 0.1679, 0.5699]], "relaxed_in": "r²SCAN", "starting_structure": "a calculated one from the Materials Project"}, "values": {"filled_shells": {"Y 4d": {"electrons_per_atom": 2.4, "centre_eV": -2.73, "lower_mark_eV": -7.1, "upper_mark_eV": -0.4}, "Co 3d": {"electrons_per_atom": 8.0, "centre_eV": -1.45, "lower_mark_eV": -3.0, "upper_mark_eV": -0.6}, "Ga 4s": {"electrons_per_atom": 1.0, "centre_eV": -6.64, "lower_mark_eV": -10.3, "upper_mark_eV": -2.7}, "Ga 4p": {"electrons_per_atom": 2.1, "centre_eV": -3.71, "lower_mark_eV": -8.7, "upper_mark_eV": -0.8}}, "states_at_the_fermi_level_per_eV_per_atom": 0.35, "mean_states_per_eV_per_atom_in_ranges_from_the_fermi_level": {"−1.5 to 0 eV": 0.97, "−0.3 to 0 eV": 0.47, "0 to 0.3 eV": 0.27, "0 to 1.5 eV": 0.31}, "shares_at_the_fermi_level_percent": {"Co 3d": 44, "Ga 4p": 29, "Y 4d": 19, "Ga 4s": 4, "the rest": 3}, "states_at_the_fermi_level_per_eV_per_atom_of_its_element": {"Y 4d": 0.47, "Co 3d": 0.72, "Ga 4s": 0.022, "Ga 4p": 0.16}}, "ground_state": {"method": "r²SCAN", "program": "our DFT code", "energy_above_hull_meV_per_atom": 0, "magnetic_order": "none"}, "notes_on_the_results": {"notes": ["Within 1.5 eV of the Fermi level the density of states, per eV and atom and averaged over about 0.1 eV, is highest (1.84) at −1.15 eV. It stays above half of that from −1.73 to −0.78 eV, which reaches beyond those 1.5 eV. Within 1.5 eV of the Fermi level it is lowest (0.074) at +0.70 eV."]}, "run_times": {"this_property": ["Our DFT code, r²SCAN single point with density of states (28 atoms, 144 k-points, 847-point k-mesh for the density of states): 2.0 min on 16 vCPUs (AMD EPYC)."]}}